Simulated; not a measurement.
{"formula": "MoI3", "space_group": "P6_3/mcm", "property": "orbital make-up of the electronic states", "method": {"name": "r²SCAN+U+rVV10 (U = 2.7 eV on Mo), with Löwdin's projections of the states", "program": "our DFT code", "known_error": "In our tests on eleven compounds of Cr to Ni, VASP's U, which acts on other orbitals than our DFT code's, gave the d states 1 to 9 points more of the valence edge, in one made the lowest empty state another band's, and moved the d states' centre up by up to 0.4 eV and the anion's p down by up to 0.6 in the five where those were compared, while another choice of orbitals often changes a share by 10 to 60% of itself."}, "notes": ["Our DFT code projects the states on free atoms' orbitals, made orthogonal by Löwdin's method, and our own script averages over energy, so counts and shares are approximate.", "A shell's centre is the mean energy of the middle 80% of its filled states, over all its element's atoms, and its marks are the means around their 10% and 90% points. Its count includes its share of the bonds, so a formally empty shell has one too.", "Energies are from the valence-band top, and states are counted down to −17 eV. A shell may have gaps between its marks, so its centre is a mean and needn't be a level. Weight in a distant band can pull a mark far out, and the centre too.", "The U lowers the filled states of the shell that it acts on and raises the empty ones, so these figures depend on its size.", "The shares of the highest filled and the lowest empty state are means over any states that are degenerate with them. Those within 0.3 eV can differ, since a flatter band nearby can outweigh that state.", "The rest of the states lies in shells that aren't named, such as most elements' outer s, or in no orbital, as between the atoms. Most metals' empty p shells aren't projected on, so their neighbours' counts and shares take in part of that weight.", "These states are calculated without spin–orbit coupling, which would split I 5p.", "The remaining notes are on the crystal's structure and ground state.", "r²SCAN+U+rVV10 can choose the wrong magnetic order, or give one to a crystal that really has none."], "caution": "The crystal's structure or ground state is in some doubt; see the notes after the results.", "structure": {"cell": {"a": 7.135, "c": 6.811}, "sites": [["Mo", "2b", 0, 0, 0], ["I", "6g", 0.3168, 0, 0.25]], "relaxed_in": "r²SCAN+U+rVV10 (U = 2.7 eV on Mo)", "starting_structure": "a calculated one from the Open Quantum Materials Database"}, "values": {"filled_shells": {"Mo 4d": {"electrons_per_atom": 4.8, "centre_eV": -2.79, "lower_mark_eV": -5.0, "upper_mark_eV": -0.9}, "I 5p": {"electrons_per_atom": 5.2, "centre_eV": -1.89, "lower_mark_eV": -3.7, "upper_mark_eV": -0.4}}, "shares_within_0.3_eV_of_the_valence_band_top_percent": {"I 5p": 96, "Mo 4d": 4, "the rest": 1}, "shares_within_0.3_eV_of_the_conduction_band_bottom_percent": {"Mo 4d": 55, "I 5p": 39, "the rest": 6}, "shares_of_the_highest_filled_state_percent": {"I 5p": 100}, "shares_of_the_lowest_empty_state_percent": {"Mo 4d": 57, "I 5p": 39, "the rest": 4}}, "ground_state": {"method": "r²SCAN+U+rVV10", "program": "our DFT code", "energy_above_hull_meV_per_atom": 26, "magnetic_order": "antiferromagnetic"}, "notes_on_the_results": {"notes": ["The remaining notes are on the crystal's structure and ground state.", "The crystal's relaxation began in space group Pmmn with 16 atoms in the primitive cell, and ended within 0.03 Å of the higher symmetry of space group P6_3/mcm.", "The crystal lies 26 meV per atom above another structure of this formula, one built by analogy with a form of CrI₃, in space group P3_112.", "A U works against bonds between atoms of Mo or W, and favours moments in their place. In this crystal, atoms of Mo or W have moments, and their polyhedra share edges or faces. Not all such neighbours really bond. But if these do, their moments, their couplings and the gap may be false, and a form with shorter bonds may be more stable.", "The gap in r²SCAN+U+rVV10 may be too narrow, but a U on Mo or W can also open a gap in a crystal that is really a metal."]}, "run_times": {"this_property": ["Our DFT code, r²SCAN+U+rVV10 single point with density of states (16 atoms, 48 k-points, 320-point k-mesh for the density of states, spin-polarised): 3.2 min on 16 vCPUs (Intel Xeon)."]}}